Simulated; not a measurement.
{"formula": "Nb6AlTe", "space_group": "Pm-3", "property": "electron–phonon coupling and superconductivity", "method": {"name": "Harmonic phonons and their coupling to the electrons by linear response in r²SCAN, without spin–orbit coupling, and then the isotropic Eliashberg equations, with an assumed μ* of 0.13, the conventional value (arXiv:cond-mat/9604124), which we take at the phonons' root mean square energy", "program": "dft", "known_error": "In our tests on 39 superconductors it gave 0.3 to 5.5 times the measured transition temperature, and typically 1.3 times, on 20 its λ was typically 1.5 times the value inferred from experiment, and a few metals that hardly superconduct, or don't, got transitions of up to 12 K."}, "notes": ["The mesh of phonons stands for a supercell 16 Å wide. The electrons' smearing of 0.4 eV, with which the phonons were calculated, can hide a weak charge-density wave. For the sums over the Fermi surface, the phonons and their coupling were interpolated onto a much denser mesh.", "Our own script gets the gap at 0 K, which is Δ and not 2Δ, from the isotropic transition by Mitrović's fit, the coherence length from that gap, and the penetration depth from λ and the plasma energy, as means over directions for a crystal without defects."], "caution": "Some of these results are doubtful; see the notes after them.", "values": {"electron_phonon_coupling_lambda": 1.51, "lambda_by_the_element_that_moves": {"Nb": 1.26, "Al": 0.06, "Te": 0.19}, "three_lowest_branches_share_of_lambda_percent": 16, "most_strongly_coupled_share_of_the_zone_that_gives_half_of_lambda_percent": 43, "superconducting_temperature_K": 24, "superconducting_temperature_at_other_mu_star_K": {"0.10": 27, "0.16": 21}, "superconducting_temperature_anisotropic_K": 26, "superconducting_temperature_by_mcmillans_formula_K": 22, "superconducting_temperature_by_allen_and_dynes_formula_K": 25, "superconducting_gap_meV": 4.5, "gap_spread_percent": 36, "london_penetration_depth_nm": 110, "coherence_length_nm": 3.6, "sommerfeld_coefficient_with_phonon_enhancement_mJ_per_K2_per_mol_of_formula_units": 72, "states_of_both_spins_at_fermi_level_per_eV_per_atom": 1.53, "plasma_energy_eV": 2.9, "root_mean_square_fermi_speed_1e6_m_per_s": 0.2, "coupling_weighted_logarithmic_mean_phonon_energy_meV": 19, "coupling_weighted_root_mean_square_phonon_energy_meV": 20, "lambda_times_mean_square_phonon_energy_meV2": 630, "phonon_energy_below_which_half_of_lambda_lies_meV": 19, "highest_phonon_energy_meV": 36}, "structure": {"cell": {"a": 5.229}, "sites": [["Nb", "6f", 0.2459, 0, 0.5], ["Al", "1a", 0, 0, 0], ["Te", "1b", 0.5, 0.5, 0.5]], "relaxed_in": "r²SCAN", "starting_structure": "a guess, made by putting other elements into another crystal's structure, and relaxing or resizing it with learned potentials"}, "ground_state": {"method": "r²SCAN", "program": "dft", "energy_above_hull_meV_per_atom": 0, "magnetic_order": "none"}, "notes_on_the_results": {"notes": ["The density of states is averaged over much less than 0.1 eV, and a mean over that range differs from it.", "The anisotropic transition temperature is from equations that let the gap vary over the Fermi surface, and follow the density of states away from the Fermi level. At a quarter of that temperature, the middle 90% of the states at the Fermi level have gaps of 4.04 to 5.76 meV, a spread of 36% of their mean.", "With an eighth of the points on the mesh for the Fermi surface, λ comes out 2% lower, and the transition 0.6 K lower. The full mesh's density of states is within 3% of the converged one. The phonons' own mesh wasn't refined. The phonons were calculated directly at none of the wavevectors that would double the primitive cell, so an instability there could be missed.", "Its λ is over 1.3, and one so large is often overstated. In our test, three compounds with one got about two to four times the λ that measurements give. The Fermi level lies on a narrow peak, where the density of states is 53% above its mean over about 0.2 eV either way. The smeared phonons don't feel that peak, and scattering would wash it out, so λ may be too high. Spin fluctuations are left out, and if they are strong here they would lower the transition, or remove it."]}, "run_times": {"this_property": ["r²SCAN single point, 2 runs (8 atoms): 4 s (54 k-points) and 10 s (686 k-points) on 4 vCPUs (Intel Xeon).", "r²SCAN relaxation (8 atoms, 250 k-points, 3 steps): 8 s on 4 vCPUs (Intel Xeon).", "r²SCAN DFPT electron–phonon coupling with its ground state, Boltzmann resistivity and Eliashberg equations (8 atoms, 6×6×6 k-mesh, 3×3×3 q-mesh, 16×16×16 fine k- and q-mesh): 4.9 min on 60 vCPUs (Intel Xeon).", "Together these used 5.0 vCPU-hours."]}}